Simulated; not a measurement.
{"formula": "Tm5Ir3", "space_group": "P6_3/mcm", "property": "orbital make-up of the electronic states", "method": {"name": "r²SCAN, with Löwdin's projections of the states", "program": "our DFT code", "known_error": "In our tests on 61 crystals, our DFT code and VASP agreed within 0.05 eV on a centre and 1 point on a share nine times in ten, but another choice of orbitals often changes a share by 10 to 60% of itself, and typically moves a centre by 0.1 eV, or by 0.3 for an early metal's d and 0.7 for a metal's p."}, "notes": ["Our DFT code projects the states on free atoms' orbitals, made orthogonal by Löwdin's method, and our own script averages over energy, so counts and shares are approximate.", "A shell's centre is the mean energy of the middle 80% of its filled states, over all its element's atoms, and its marks are the means around their 10% and 90% points. Its count includes its share of the bonds, so a formally empty shell has one too.", "Energies are from the Fermi level, and states are counted down to −12 eV, or −17 for Tm 5d. A shell may have gaps between its marks, so its centre is a mean and needn't be a level. Weight in a distant band can pull a mark far out, and the centre too.", "Densities of states are of both spins, and are converged to about 5%, except beside narrow peaks and in dips. Those at the Fermi level are averaged over about 0.1 eV, so beside a steep edge they take in its tail.", "The rest of the states lies in shells that aren't named, such as most elements' outer s, or in no orbital, as between the atoms. Most metals' empty p shells aren't projected on, so their neighbours' counts and shares take in part of that weight.", "The d shell of Tm is wide enough to take in part of the neighbours' states, so its weight in the filled states and at the Fermi level can be too high.", "These states are calculated without spin–orbit coupling, which would split Ir 5d.", "The remaining notes are on the crystal's structure and ground state.", "A real form can lie above another if it is made at high pressure or temperature. DFT can also misrank two forms, as r²SCAN puts rutile above anatase, and hcp Co above bcc.", "Tm is calculated as trivalent, with its 4f electrons held in the core, so their moment and levels are left out. Its PAW file is pslibrary's, regenerated with an added f projector that was set by agreement with VASP.", "The ground state's values with spin–orbit coupling are our DFT code's without it, plus the changes that VASP finds in r²SCAN, since our DFT code can't add it with our PAW files that hold 4f electrons in the core."], "structure": {"cell": {"a": 8.172, "c": 6.076}, "sites": [["Tm", "4d", "1/3", "2/3", 0], ["Tm", "6g", 0.2634, 0, 0.25], ["Ir", "6g", 0.6123, 0, 0.25]], "relaxed_in": "r²SCAN", "starting_structure": "a calculated one from the Materials Project"}, "values": {"filled_shells": {"Tm 5d": {"electrons_per_atom": 2.0, "centre_eV": -2.68, "lower_mark_eV": -4.4, "upper_mark_eV": -0.5}, "Ir 5d": {"electrons_per_atom": 8.1, "centre_eV": -2.78, "lower_mark_eV": -3.8, "upper_mark_eV": -1.7}}, "states_at_the_fermi_level_per_eV_per_atom": 0.48, "mean_states_per_eV_per_atom_in_ranges_from_the_fermi_level": {"−1.5 to 0 eV": 0.48, "−0.3 to 0 eV": 0.46, "0 to 0.3 eV": 0.63, "0 to 1.5 eV": 0.87}, "shares_at_the_fermi_level_percent": {"Tm 5d": 66, "Ir 5d": 15, "the rest": 19}, "states_at_the_fermi_level_per_eV_per_atom_of_its_element": {"Tm 5d": 0.51, "Ir 5d": 0.19}}, "ground_state": {"method": "r²SCAN", "program": "our DFT code", "energy_above_hull_meV_per_atom": 45, "magnetic_order_without_4f_moments": "none"}, "notes_on_the_results": {"notes": ["Within 1.5 eV of the Fermi level the density of states, per eV and atom and averaged over about 0.1 eV, is highest (1.38) at +1.40 eV. Within 1.5 eV of the Fermi level it is lowest (0.26) at −0.60 eV.", "The remaining notes are on the crystal's structure and ground state.", "The crystal lies 45 meV per atom above another structure of this formula, one from the Materials Project in space group P4/ncc."]}, "run_times": {"this_property": ["Our DFT code, r²SCAN single point with density of states (16 atoms, 150 k-points, 1,100-point k-mesh for the density of states): 30 s on 16 vCPUs (AMD EPYC)."]}}